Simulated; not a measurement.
{"formula": "ScNiC2", "space_group": "P4/nmm", "property": "optical response and colour of a metal", "method": {"name": "r²SCAN", "program": "dft", "known_error": "In our tests on 21 metals, its reflectance near 633 nm missed the measured one by 4 percentage points in the median, but by 19 to 28 in copper, TiN and AuAl₂, and in an earlier test by 38 in VN."}, "notes": ["The spectrum is that of independent particles, without local fields or spin–orbit coupling. The free electrons' damping isn't calculated, but taken as 0.1 eV. The transitions between bands are smeared by 0.1 eV, and their lifetimes, which would smooth peaks and dips, are left out.", "A reflectance is a flat surface's at normal incidence, and the colour is that of its mirror reflection in daylight. They and ε are means over polarisations. The film is free-standing and has that mean ε, and the sunlight is AM1.5G. The sphere is far smaller than the wavelength, and a value for a range is a mean over photon energy.", "The lowest plasmon is taken as the first energy at which ε₁ rises through zero with an ε₂ under 2, or under 5 if that zero is sharp. The strongest peak of energy loss can lie far higher. Over 8 eV ε₁ often grazes zero, so the plasmon can be many eV wide, and another zero could have counted. Its energy hasn't been tested against measurement.", "The remaining notes are on the crystal's structure and ground state.", "A real form can lie above another if it is made at high pressure or temperature. DFT can also misrank two forms, as r²SCAN puts rutile above anatase, and hcp Co above bcc."], "caution": "The crystal's structure or ground state is in some doubt; see the notes after the results.", "values": {"unscreened_plasma_energy_of_free_electrons_eV": 3.94, "polarisation_of_plasmon_and_onset": "none, as they are those of the mean ε", "lowest_plasmon_eV": 14.05, "interband_onset_eV": null, "reflectance_percent": {"450 nm": 44, "550 nm": 45, "633 nm": 49, "650 nm": 49}, "permittivity_at_633_nm": {"ε1": -0.96, "ε2": 20}, "interband_ε2": {"0.5 eV": 17, "0.75 eV": 12, "1 eV": 13, "1.25 eV": 16, "1.5 eV": 20, "2 eV": 18, "3 eV": 11, "5 eV": 6.0}, "plasmonic_quality_−ε1/ε2_at_633_nm": 0.05, "colour_CIELAB": {"L*": 73, "a*": 2, "b*": 2, "C*": 3}, "sunlight_absorbed_by_an_opaque_piece_percent": 51, "daylight_through_a_10_nm_film_percent": 30, "width_of_hyperbolic_range_eV": 0.0, "absorption_of_a_small_sphere_in_water_um2_per_um3": {"400 to 700 nm": 14, "700 to 1350 nm": 7.2}, "mean_interband_ε2_from_800_to_2500_nm": 15}, "structure": {"origin_choice": 2, "cell": {"a": 3.347, "c": 7.257}, "sites": [["Sc", "2c", 0.25, 0.25, 0.343], ["Ni", "2a", 0.75, 0.25, 0], ["C", "2c", 0.25, 0.25, 0.6467], ["C", "2c", 0.25, 0.25, 0.8355]], "relaxed_in": "r²SCAN", "starting_structure": "a calculated one from the Materials Project"}, "ground_state": {"method": "r²SCAN", "program": "dft", "energy_above_hull_meV_per_atom": 19, "magnetic_order": "none"}, "notes_on_the_results": {"notes": ["The free electrons' plasma energy is 3.94 eV (3.9 across c and 4.0 along c). The mean ε₁ first rises through zero at 0.88 eV, but with an ε₂ of 15 that is too damped to count as a plasmon. The lowest zero that is sharp, or has little loss, is the plasmon at 14.05 eV.", "Up to 8 eV, the mean ε₂ of the transitions between bands has a local peak of 24 at 1.7 eV. It is already over 1 at 0.3 eV, the lowest energy that is looked at, so no onset is given. A clear window, in which it stays under 1 just above the plasmon, is looked for only where the plasmon lies under 5 eV.", "At 633 nm, by axis, ε is 4.4 + 11i across c and −12 + 37i along c. Depending on the polarisation, it reflects 39% across c and 69% along c, a contrast of 30 points.", "The absorption of a small sphere of it in water has no strong, clear peak between 0.5 and 5 eV, but rises to 67 μm² per μm³ by 5 eV. The sphere's plasmon needs ε₁ near −3.5 and a small ε₂.", "From 1.80 eV to 4.90 eV, ε₁ is negative for one polarisation and positive for another, and that is the widest of several such stretches. But to count as hyperbolic it has to be larger in size than ε₂ in both, and no such range is 0.05 eV wide. Within that stretch it comes nearest at 3.10 eV, where ε is 5.0 + 11i across c and −5.6 + 13i along c.", "The remaining notes are on the crystal's structure and ground state.", "The crystal lies 19 meV per atom above another structure of this formula, one built by analogy with a form of LuNiC₂, in space group Amm2."]}, "run_times": {"this_property": ["r²SCAN single point with independent-particle optics (8 atoms, 726 k-points, 48 empty bands): 4.3 min on 4 vCPUs (AMD EPYC)."]}}